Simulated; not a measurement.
{"formula": "ZrC", "space_group": "Fm-3m", "property": "sound speeds, the Debye temperature, and rough estimates of the thermal conductivity", "method": {"name": "Christoffel's equation for sound, starting from the crystal as relaxed in rVV10", "program": "VASP 6.6.1", "run_in": "rVV10", "by_quantity": ["Debye temperature, longitudinal speed of sound, transverse speed of sound: rVV10, from the elastic constants"], "in_general": "The elastic constants, from strained cells in the ground state's own method, give the speeds and the Debye temperature. Cahill's model gives the conductivity of a glass, and Slack's formula a rough one for the crystal, with no scattering calculated and the anharmonicity guessed from Poisson's ratio. In our test on 51 measured crystals, with r²SCAN's elastic constants, Slack's was typically off by a factor of 2.6, either way. The ground state's own program gives the stresses. Our own scripts fit the elastic constants to them, and apply the published formulas."}, "structure": {"cell": {"a": 4.74}, "sites": [["Zr", "4a", 0, 0, 0], ["C", "4b", 0.5, 0.5, 0.5]], "relaxed_in": "rVV10", "starting_structure": "a measured one from the Crystallography Open Database"}, "values": {"longitudinal_sound_speed_of_a_polycrystal_in_km/s": 8.13, "shear_sound_speed_of_a_polycrystal_in_km/s": 4.94, "Debye_mean_of_the_sound_speeds_in_km/s": 5.46, "highest_sound_speed_in_any_direction_in_km/s": 8.31, "lowest_sound_speed_in_any_direction_in_km/s": 4.8, "acoustic_impedance_of_a_polycrystal_in_MRayl": 52.3, "Debye_temperature_from_the_elastic_constants_in_K": 686, "least_lattice_thermal_conductivity_at_300_K_by_Cahill's_model_in_W/(m_K)": 1.35, "lattice_thermal_conductivity_at_300_K_by_Slack's_formula_in_W/(m_K)": null}, "notes_on_the_results": {"notes": ["Sound, from the elastic constants by VASP's rVV10: in a polycrystal 8.13 km/s lengthwise and 4.94 in shear, from a bulk modulus of 216 GPa, a shear modulus of 157 GPa and a density of 6.44 g/cm³. Its acoustic impedance is 52.3 MRayl.", "The three waves' speeds in km/s are 8.31, 4.80 and 4.80 along a. Over all directions they range from 4.80 to 8.31.", "Debye temperature: 686 K, from a mean speed of 5.46 km/s, which is over the single crystal's directions and weights the slowest waves most.", "Cahill's model gives 1.35 W/(m K) at 300 K for the conductivity that its lattice would have as a glass, which is roughly the least that it could have.", "In rVV10 it is a metal, whose electrons carry and scatter heat, so Slack's estimate is left out."]}, "run_times": {"this_calculation": ["The learned potential PET-OMat, finite-difference Hessian to precondition DFT's relaxation, 2 runs (2 atoms): 1 s each on 4 vCPUs (AMD EPYC).", "VASP, rVV10 relaxation in a fixed cell for the elastic constants, 2 runs (2 atoms, 24×24×24 k-mesh, 1 step): 93 to 98 s each on 16 vCPUs (AMD EPYC).", "Together these used 51 vCPU-minutes."]}}